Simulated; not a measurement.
{"series": "Metals through monolayer 1T-TiS₂ with no defect", "what_changes": "the metal", "about": "These values are gathered from the members' own records, and the series may have further members that aren't given here. A pair of members is compared in the methods that have both. The methods disagree on it if two put it in opposite orders, each by more than any stated margin, and it's otherwise too close to tell if one is within that margin. Signs are counted likewise. A percentage is null where the mean size is within the margin. Agreement between methods doesn't show that they're right.", "quantities": [{"quantity": "the barrier for one neutral atom to pass through, from where it lands on the upper face (0 where it falls into the opening; a low one can hide a deep trap, as it leaves out the energy to get away), in eV", "methods_and_checks": ["Plane-wave PAW DFT in our DFT code, on a neutral, free-standing sheet. r²SCAN+rVV10 (in TaS₂ and NbS₂, rev-vdW-DF2) relaxed the minima and paths, which the learned potential PET-MAD-S 1.6 proposed, and the other functionals are single points at its structures. The barriers are unchecked, as we found no measured one for a metal's passage through a known opening. Against related measurements, mostly on supported sheets or bulk crystals, r²SCAN+rVV10 missed two of our marks. Taking a top under the free atom's energy plus 0.3 eV as passable, it gave 4 of 5 reported outcomes (3 of them inferred with DFT's help), but not the only one that was blocked, Au at bilayer silica. For K on graphene it gave a binding 46% (0.46 eV) stronger, and a height just over 7% lower, than those on graphite, against marks of 25% and 7%. It met our marks on 6 bond lengths in graphene's holes (1.2% off on average; 4 are EXAFS fits of N-doped carbon powders) and on adatoms' sites and magnetism (5 of 6 right, but not Co's site). The search can miss a lower path or minimum. A second one, with other random starts and twice the effort, moved 5 of 58 random cases' barriers by over 0.1 eV: one down by 0.4 eV (53%), and four up by 8 to 14%. Another learned potential led DFT to a barrier over 0.1 eV lower in 2 of 27 (by 4 to 5%), and to such a deeper minimum in 1 of 28 (by 7% of its binding). Cells about twice as large moved 10 barriers by 0.05 eV on average (1.5% of their mean, but 45% of the smallest), and their binding energies by up to 7%, though the cases that depend most on the k-mesh weren't among them. In 4 cases VASP, on the same structures, differed by up to 0.02 eV in the barrier (at most 8%) and up to 0.13 eV in the binding energy (29% of that one)."], "members": [{"member": "Li", "r²SCAN+rVV10": 3.28, "HSE06+rVV10": 3.06, "rev-vdW-DF2": 3.05, "RPBE": 2.87}, {"member": "Na", "r²SCAN+rVV10": 4.49, "HSE06+rVV10": 4.33, "rev-vdW-DF2": 4.3, "RPBE": 4.15}, {"member": "Mg", "r²SCAN+rVV10": 3.04, "HSE06+rVV10": 2.8, "rev-vdW-DF2": 2.85, "RPBE": 2.62}, {"member": "Al", "note": "In r²SCAN+rVV10 the cell's moment is 0 μB at the upper landing and 3 at the top, so the barrier assumes that the spin changes freely on the way.", "r²SCAN+rVV10": 2.18, "HSE06+rVV10": 1.75, "RPBE": 1.86}, {"member": "K", "r²SCAN+rVV10": 6.2, "HSE06+rVV10": 6.19, "rev-vdW-DF2": 5.81, "RPBE": 5.52}, {"member": "Ca", "r²SCAN+rVV10": 4.52, "HSE06+rVV10": 4.22, "rev-vdW-DF2": 4.26, "RPBE": 3.94}, {"member": "Sc", "r²SCAN+rVV10": 2.77, "HSE06+rVV10": 2.46, "rev-vdW-DF2": 2.59, "RPBE": 2.53}, {"member": "Ti", "note": "In r²SCAN+rVV10 the cell's moment is 3 μB at the upper landing and 1 at the top, so the barrier assumes that the spin changes freely on the way.", "r²SCAN+rVV10": 1.86, "HSE06+rVV10": 1.68, "rev-vdW-DF2": 1.65, "RPBE": 1.66}, {"member": "V", "r²SCAN+rVV10": 1.88, "rev-vdW-DF2": 1.33, "RPBE": 1.44}, {"member": "Cr", "note": "In r²SCAN+rVV10 the cell's moment is 5 μB at the upper landing and 2 at the top, so the barrier assumes that the spin changes freely on the way.", "r²SCAN+rVV10": 2.22, "HSE06+rVV10": 2.13, "rev-vdW-DF2": 1.82, "RPBE": 1.84}, {"member": "Mn", "r²SCAN+rVV10": 2.37, "HSE06+rVV10": 2.35, "rev-vdW-DF2": 1.98, "RPBE": 2.02}, {"member": "Fe", "r²SCAN+rVV10": 1.94, "HSE06+rVV10": 1.77, "rev-vdW-DF2": 1.91, "RPBE": 1.84}, {"member": "Co", "HSE06+rVV10": 2.16, "rev-vdW-DF2": 1.71, "RPBE": 1.83}, {"member": "Ni", "r²SCAN+rVV10": 2.14, "HSE06+rVV10": 2.07, "rev-vdW-DF2": 1.97, "RPBE": 2.05}, {"member": "Cu", "r²SCAN+rVV10": 2.1, "HSE06+rVV10": 1.85, "rev-vdW-DF2": 1.99, "RPBE": 2.01}, {"member": "Zn", "r²SCAN+rVV10": 2.27, "HSE06+rVV10": 2.09, "rev-vdW-DF2": 2.13, "RPBE": 2.12}, {"member": "Ga", "r²SCAN+rVV10": 3.23, "HSE06+rVV10": 3.2, "rev-vdW-DF2": 3.25, "RPBE": 3.22}, {"member": "Sr", "r²SCAN+rVV10": 5.24, "HSE06+rVV10": 4.92, "rev-vdW-DF2": 4.97, "RPBE": 4.54}, {"member": "Y", "r²SCAN+rVV10": 3.38, "HSE06+rVV10": 3.01, "rev-vdW-DF2": 3.17, "RPBE": 2.96}, {"member": "Zr", "r²SCAN+rVV10": 1.69, "HSE06+rVV10": 1.2, "rev-vdW-DF2": 1.57, "RPBE": 1.55}, {"member": "Nb", "note": "A trap lies on the path, out of which the atom has to climb about 1.8 eV in r²SCAN+rVV10, more than the barrier from above.", "r²SCAN+rVV10": 1.13, "HSE06+rVV10": 0.96, "rev-vdW-DF2": 1.03, "RPBE": 1.05}, {"member": "Mo", "r²SCAN+rVV10": 1.28, "HSE06+rVV10": 1.33, "rev-vdW-DF2": 1.1, "RPBE": 1.1}, {"member": "Ru", "note": "In r²SCAN+rVV10 the cell's moment is 2 μB at the upper landing and 0 at the top, so the barrier assumes that the spin changes freely on the way.", "r²SCAN+rVV10": 1.63, "HSE06+rVV10": 1.64, "rev-vdW-DF2": 1.26, "RPBE": 1.33}, {"member": "Rh", "r²SCAN+rVV10": 1.69, "HSE06+rVV10": 1.64, "rev-vdW-DF2": 1.67, "RPBE": 1.68}, {"member": "Pd", "r²SCAN+rVV10": 2.35, "HSE06+rVV10": 2.35, "rev-vdW-DF2": 2.2, "RPBE": 2.27}, {"member": "Ag", "r²SCAN+rVV10": 2.87, "HSE06+rVV10": 2.85, "rev-vdW-DF2": 2.69, "RPBE": 2.82}, {"member": "Cd", "r²SCAN+rVV10": 3.13, "HSE06+rVV10": 2.82, "rev-vdW-DF2": 3.13, "RPBE": 3.13}, {"member": "In", "note": "In r²SCAN+rVV10 the cell's moment is 0 μB at the upper landing and 3 at the top, so the barrier assumes that the spin changes freely on the way.", "r²SCAN+rVV10": 4.42, "HSE06+rVV10": 4.13, "rev-vdW-DF2": 4.5, "RPBE": 4.47}, {"member": "Sn", "r²SCAN+rVV10": 4.47, "HSE06+rVV10": 4.23, "rev-vdW-DF2": 4.25, "RPBE": 4.08}, {"member": "Sb", "note": "In r²SCAN+rVV10 the cell's moment is 2 μB at the upper landing and 0 at the top, so the barrier assumes that the spin changes freely on the way.", "r²SCAN+rVV10": 3.29, "HSE06+rVV10": 3.07, "rev-vdW-DF2": 3.11, "RPBE": 2.93}, {"member": "Cs", "r²SCAN+rVV10": 8.1, "HSE06+rVV10": 7.91, "rev-vdW-DF2": 7.52, "RPBE": 7.32}, {"member": "Hf", "note": "A trap lies on the path, out of which the atom has to climb about 2.2 eV in r²SCAN+rVV10, more than the barrier from above.", "r²SCAN+rVV10": 1.45, "HSE06+rVV10": 0.95, "rev-vdW-DF2": 1.39, "RPBE": 1.33}, {"member": "Ta", "note": "A trap lies on the path, out of which the atom has to climb about 1.2 eV in r²SCAN+rVV10, more than the barrier from above.", "r²SCAN+rVV10": 0.79, "HSE06+rVV10": 0.47, "rev-vdW-DF2": 0.77, "RPBE": 0.74}, {"member": "W", "note": "A trap lies on the path, out of which the atom has to climb about 1.0 eV in r²SCAN+rVV10, more than the barrier from above. In r²SCAN+rVV10 the cell's moment is 0 μB at the upper landing and 2 at the top, so the barrier assumes that the spin changes freely on the way.", "r²SCAN+rVV10": 0.77, "HSE06+rVV10": 0.72, "rev-vdW-DF2": 0.65, "RPBE": 0.6}, {"member": "Re", "note": "A trap lies on the path, out of which the atom has to climb about 1.1 eV in r²SCAN+rVV10, more than the barrier from above.", "r²SCAN+rVV10": 0.87, "HSE06+rVV10": 0.61, "rev-vdW-DF2": 0.72, "RPBE": 0.65}, {"member": "Ir", "r²SCAN+rVV10": 1.34, "HSE06+rVV10": 1.26, "rev-vdW-DF2": 1.3, "RPBE": 1.26}, {"member": "Pt", "r²SCAN+rVV10": 1.93, "HSE06+rVV10": 1.94, "rev-vdW-DF2": 1.81, "RPBE": 1.94}, {"member": "Au", "HSE06+rVV10": 1.77, "rev-vdW-DF2": 1.99, "RPBE": 2.11}, {"member": "Pb", "r²SCAN+rVV10": 5.05, "HSE06+rVV10": 4.85, "rev-vdW-DF2": 4.74, "RPBE": 4.61}, {"member": "Bi", "note": "In r²SCAN+rVV10 the cell's moment is 2 μB at the upper landing and 0 at the top, so the barrier assumes that the spin changes freely on the way.", "r²SCAN+rVV10": 3.8, "HSE06+rVV10": 3.53, "rev-vdW-DF2": 3.55, "RPBE": 3.39}]}, {"quantity": "the atom's binding energy in the deepest minimum that was found at the opening with the sheet's atoms in their places, from the free atom (positive where it binds), in eV", "methods_and_checks": ["Plane-wave PAW DFT in our DFT code, on a neutral, free-standing sheet. r²SCAN+rVV10 (in TaS₂ and NbS₂, rev-vdW-DF2) relaxed the minima and paths, which the learned potential PET-MAD-S 1.6 proposed, and the other functionals are single points at its structures. The barriers are unchecked, as we found no measured one for a metal's passage through a known opening. Against related measurements, mostly on supported sheets or bulk crystals, r²SCAN+rVV10 missed two of our marks. Taking a top under the free atom's energy plus 0.3 eV as passable, it gave 4 of 5 reported outcomes (3 of them inferred with DFT's help), but not the only one that was blocked, Au at bilayer silica. For K on graphene it gave a binding 46% (0.46 eV) stronger, and a height just over 7% lower, than those on graphite, against marks of 25% and 7%. It met our marks on 6 bond lengths in graphene's holes (1.2% off on average; 4 are EXAFS fits of N-doped carbon powders) and on adatoms' sites and magnetism (5 of 6 right, but not Co's site). The search can miss a lower path or minimum. A second one, with other random starts and twice the effort, moved 5 of 58 random cases' barriers by over 0.1 eV: one down by 0.4 eV (53%), and four up by 8 to 14%. Another learned potential led DFT to a barrier over 0.1 eV lower in 2 of 27 (by 4 to 5%), and to such a deeper minimum in 1 of 28 (by 7% of its binding). Cells about twice as large moved 10 barriers by 0.05 eV on average (1.5% of their mean, but 45% of the smallest), and their binding energies by up to 7%, though the cases that depend most on the k-mesh weren't among them. In 4 cases VASP, on the same structures, differed by up to 0.02 eV in the barrier (at most 8%) and up to 0.13 eV in the binding energy (29% of that one)."], "members": [{"member": "Li", "r²SCAN+rVV10": 3.5, "HSE06+rVV10": 3.28, "rev-vdW-DF2": 3.4, "RPBE": 3.17}, {"member": "Na", "r²SCAN+rVV10": 3.06, "HSE06+rVV10": 2.78, "rev-vdW-DF2": 2.82, "RPBE": 2.59}, {"member": "Mg", "r²SCAN+rVV10": 2.85, "HSE06+rVV10": 2.34, "rev-vdW-DF2": 2.43, "RPBE": 2.12}, {"member": "Al", "r²SCAN+rVV10": 3.54, "HSE06+rVV10": 3.33, "rev-vdW-DF2": 3.26, "RPBE": 2.95}, {"member": "K", "r²SCAN+rVV10": 3.45, "HSE06+rVV10": 3.17, "rev-vdW-DF2": 3.21, "RPBE": 2.89}, {"member": "Ca", "r²SCAN+rVV10": 5.01, "HSE06+rVV10": 4.36, "rev-vdW-DF2": 4.6, "RPBE": 4.12}, {"member": "Sc", "r²SCAN+rVV10": 6.17, "HSE06+rVV10": 5.47, "rev-vdW-DF2": 6.1, "RPBE": 5.55}, {"member": "Ti", "r²SCAN+rVV10": 5.45, "HSE06+rVV10": 4.83, "rev-vdW-DF2": 5.93, "RPBE": 5.33}, {"member": "V", "r²SCAN+rVV10": 4.7, "HSE06+rVV10": 4.07, "rev-vdW-DF2": 4.99, "RPBE": 4.42}, {"member": "Cr", "r²SCAN+rVV10": 3.27, "HSE06+rVV10": 2.73, "rev-vdW-DF2": 3.47, "RPBE": 2.9}, {"member": "Mn", "r²SCAN+rVV10": 3.55, "HSE06+rVV10": 2.92, "rev-vdW-DF2": 3.48, "RPBE": 3.02}, {"member": "Fe", "r²SCAN+rVV10": 4.26, "HSE06+rVV10": 3.35, "rev-vdW-DF2": 4.45, "RPBE": 3.76}, {"member": "Co", "r²SCAN+rVV10": 4.25, "HSE06+rVV10": 3.1, "rev-vdW-DF2": 4.62, "RPBE": 3.69}, {"member": "Ni", "r²SCAN+rVV10": 4.63, "HSE06+rVV10": 3.53, "rev-vdW-DF2": 4.78, "RPBE": 4.0}, {"member": "Cu", "r²SCAN+rVV10": 3.58, "HSE06+rVV10": 2.84, "rev-vdW-DF2": 3.11, "RPBE": 2.55}, {"member": "Zn", "r²SCAN+rVV10": 1.14, "HSE06+rVV10": 0.7, "rev-vdW-DF2": 0.63, "RPBE": 0.24}, {"member": "Ga", "r²SCAN+rVV10": 2.99, "HSE06+rVV10": 2.81, "rev-vdW-DF2": 2.95, "RPBE": 2.47}, {"member": "Sr", "r²SCAN+rVV10": 4.99, "HSE06+rVV10": 4.42, "rev-vdW-DF2": 4.51, "RPBE": 4.03}, {"member": "Y", "r²SCAN+rVV10": 6.55, "HSE06+rVV10": 6.18, "rev-vdW-DF2": 6.41, "RPBE": 5.81}, {"member": "Zr", "r²SCAN+rVV10": 6.38, "HSE06+rVV10": 6.17, "rev-vdW-DF2": 6.9, "RPBE": 6.16}, {"member": "Nb", "note": "In r²SCAN+rVV10 a minimum with an atom of the sheet out of its place lies 0.05 eV deeper.", "r²SCAN+rVV10": 6.16, "HSE06+rVV10": 5.94, "rev-vdW-DF2": 6.84, "RPBE": 5.98}, {"member": "Mo", "r²SCAN+rVV10": 4.56, "HSE06+rVV10": 4.38, "rev-vdW-DF2": 5.57, "RPBE": 4.54}, {"member": "Ru", "r²SCAN+rVV10": 5.09, "HSE06+rVV10": 4.58, "rev-vdW-DF2": 5.76, "RPBE": 4.65}, {"member": "Rh", "r²SCAN+rVV10": 4.6, "HSE06+rVV10": 4.03, "rev-vdW-DF2": 5.13, "RPBE": 4.1}, {"member": "Pd", "r²SCAN+rVV10": 3.69, "HSE06+rVV10": 3.12, "rev-vdW-DF2": 3.41, "RPBE": 2.51}, {"member": "Ag", "r²SCAN+rVV10": 2.16, "HSE06+rVV10": 1.88, "rev-vdW-DF2": 1.88, "RPBE": 1.3}, {"member": "Cd", "r²SCAN+rVV10": 0.66, "HSE06+rVV10": 0.37, "rev-vdW-DF2": 0.31, "RPBE": -0.13}, {"member": "In", "r²SCAN+rVV10": 2.97, "HSE06+rVV10": 2.79, "rev-vdW-DF2": 2.9, "RPBE": 2.38}, {"member": "Sn", "r²SCAN+rVV10": 3.45, "HSE06+rVV10": 3.15, "rev-vdW-DF2": 3.52, "RPBE": 2.89}, {"member": "Sb", "r²SCAN+rVV10": 1.53, "HSE06+rVV10": 1.28, "rev-vdW-DF2": 1.89, "RPBE": 1.19}, {"member": "Cs", "r²SCAN+rVV10": 3.65, "HSE06+rVV10": 3.4, "rev-vdW-DF2": 3.4, "RPBE": 3.01}, {"member": "Hf", "note": "In r²SCAN+rVV10 a minimum with an atom of the sheet out of its place lies 0.57 eV deeper. In its deepest minimum the guest has opened a bond of the sheet, and pushed one Ti 1.5 Å from its site. That minimum still counts, as each atom keeps at least half of its bonds.", "r²SCAN+rVV10": 6.9, "HSE06+rVV10": 6.8, "rev-vdW-DF2": 6.78, "RPBE": 6.15}, {"member": "Ta", "note": "In r²SCAN+rVV10 a minimum with an atom of the sheet out of its place lies 0.24 eV deeper.", "r²SCAN+rVV10": 7.53, "HSE06+rVV10": 7.23, "rev-vdW-DF2": 7.63, "RPBE": 6.93}, {"member": "W", "note": "In r²SCAN+rVV10 a minimum with an atom of the sheet out of its place lies 0.22 eV deeper.", "HSE06+rVV10": 5.28, "rev-vdW-DF2": 6.13, "RPBE": 5.06}, {"member": "Re", "r²SCAN+rVV10": 5.82, "HSE06+rVV10": 5.3, "rev-vdW-DF2": 6.25, "RPBE": 5.32}, {"member": "Ir", "r²SCAN+rVV10": 5.47, "HSE06+rVV10": 5.11, "rev-vdW-DF2": 5.87, "RPBE": 4.89}, {"member": "Pt", "r²SCAN+rVV10": 4.69, "HSE06+rVV10": 4.36, "rev-vdW-DF2": 4.66, "RPBE": 3.65}, {"member": "Au", "r²SCAN+rVV10": 1.85, "HSE06+rVV10": 1.49, "rev-vdW-DF2": 1.68, "RPBE": 0.87}, {"member": "Pb", "r²SCAN+rVV10": 3.29, "HSE06+rVV10": 3.01, "rev-vdW-DF2": 3.4, "RPBE": 2.76}, {"member": "Bi", "r²SCAN+rVV10": 1.29, "HSE06+rVV10": 1.05, "rev-vdW-DF2": 1.75, "RPBE": 1.01}]}]}